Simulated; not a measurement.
{"material": "ZrO2 with Y on 12.5% of the cation sites and compensating vacancies on 3.12% of the O sites, as a (001) film at +2% biaxial strain", "series": ["ZrO2 with 2n Y on cation sites and n anion vacancies, in a cell of 32 formula units, as a (001) film at +2% strain: the number n changes", "Fluorite oxides with 4 Y on cation sites and 2 anion vacancies, in a cell of 32 formula units, as a (001) film at +2% strain: the host changes", "ZrO2 with 4 X on cation sites and 2 anion vacancies, in a cell of 32 formula units, as a (001) film at +2% strain: the element X changes", "ZrO2 with 4 Y on cation sites and 2 anion vacancies, in a cell of 32 formula units, as a (001) film: the strain changes"], "method": "Plane-wave PAW DFT in our DFT code, with static nuclei, in a neutral periodic cell of 32 formula units, Zr28Y4O62. Structures were searched with the learned potential PET-MAD, which also proposed the steps, and relaxed on r²SCAN+rVV10's forces at the k-point (¼, ¼, ¼). Values in r²SCAN, PBEsol and LDA are each relaxed again in that functional, on its own lattice, and HSE06's are single points on the r²SCAN+rVV10 structures. Energies, gaps and charges are taken on four k-points that include Γ, after a search for lower electronic states, which also tries spin in the main method, and in the others if the gap is narrow. A gap is between the last filled and the first empty level there, a defect's included. The smooth cutoff is centred at 570 eV, or 510 eV in HSE06. The film is a bulk cell with no surfaces, whose plane is held at this strain from the same composition's stress-free polar phase (positive is tensile). It can stretch and shear out of that plane. The polar phase's long axis is a, its polar and spacer layers alternate along b, and its polar axis is c. Space groups are those of the pure oxides. The starting state was tested for a plateau by relaxing its atoms further, towards 0.001 eV/Å, and then its cell if they moved, and any fall of over 0.5 meV per formula unit was kept. The reversed states and any minimum on a route weren't tested so. The cations are in one fixed quasi-random arrangement. Coordinations are Hoppe's effective ones, with their weighted bond lengths. The dopants' and vacancies' sites aren't searched again in the reversed state, so it can differ in energy. Uniform reversal is a climbing elastic band on which the rows of anions along c are held in step, as is the ions' net shift along a and b. The atoms are otherwise free. A barrier is its top over the starting state. That top wasn't tested for a second unstable direction, so a lower way may lie beside it. The polarisation is half the charge that a reversal moves along c, by Berry phases. Those phases, and the images' and the reversed state's energies, are at (¼, ¼, ¼). The steepest slope is the field along c at which the band's own path would run downhill throughout. Nothing is relaxed in a field, so it only estimates the intrinsic coercive field. Real films switch by nuclei and moving walls, at lower fields. The free path holds no atoms, and its barrier depends on the cell's size. It was searched with PET-MAD, on which its way between the saddles rests. The other methods have only the saddle that is highest in the main one.", "known_errors": ["The checks against measurements give mean differences, for r²SCAN+rVV10 unless another method is named. Our marks were set beforehand. A value's is in brackets, and changes between compositions or stresses have to be within 50% of their size, with 80% going the right way.", "The polarisation by the tetragonal route, against spontaneous ones inferred from Y-doped HfO2 films: 12% off on 3 values (mark 20%). This met our marks.", "That polarisation, against √3 times the remanent one of (111) HfO2 films with Ce, Y or Zr: 2.1 times as large on 5 values (mark 20%); the changes are 46% off; 2 of 2 go the right way. This missed our marks. A remanent value counts only the part of a film that is polar and switches.", "The steepest slope of a uniform reversal's energy against its polarisation, on the route where it's least, against the coercive fields along c of (111) HfO2 films with Ce, Y or Zr: 7.7 times as large on 5 values (mark 50%). This missed our marks. Films switch by nuclei and moving walls.", "Barriers have no measured values. Other dopants weren't checked, nor the effects of vacancies or strain.", "VASP's r²SCAN+rVV10 differs by 4% on 22 barriers (of 74 meV per formula unit on average).", "In undoped crystals, on 24 barriers (of 106 meV per formula unit on average), the differences from the RPA are 5% for r²SCAN+rVV10, 7% for r²SCAN, 5% for PBEsol, 9% for LDA and 12% for HSE06.", "The free path is searched twice, the second time harder, and the lower sound one is kept. ", "Our DFT code warns that the Berry phases' mesh is coarse, but 2×2×4 k-points changed 15 polarisations by 0.3% at most.", "Another quasi-random arrangement of the dopants changed 48 uniform barriers by 11% on average, and 37 meV per formula unit at most."], "doubts": ["Some of these results are doubtful; see the notes after them."], "starting_state": {"r²SCAN+rVV10": {"a_b_c_A": [5.388, 5.203, 5.089], "angles_deg": [89.5, 90.0, 90.0], "volume_per_cation_site_A3": 35.67, "by_element": {"Y": {"coordination": 6.8, "bond_A": 2.314, "bader_charge_e": 2.26}, "Zr": {"coordination": 6.4, "bond_A": 2.149, "bader_charge_e": 2.68}, "O": {"coordination": 3.3, "bond_A": 2.161, "bader_charge_e": -1.36}}, "mean_anion_shifts_from_fluorite_A": {"tetragonal_along_a": 0.337, "polar_along_c": 0.234, "antipolar_along_c": 0.234}, "mean_stress_in_the_plane_GPa": 7.5}, "gap_eV": {"r²SCAN+rVV10": 3.83, "HSE06": 4.93}}, "uniform_reversal": {"by the tetragonal structure": {"motion": "The threefold oxygens go back through their fluorite sites, and the same layers end polar.", "no_band_to_a_reversed_state": "In r²SCAN+rVV10 the reversed state relaxed to a structure nearer to the tetragonal phase. It ended 0.24 Å rms from the pure tetragonal phase, with 0 atoms over 0.7 Å from its sites, and 12% of the way to the polar phase.", "HSE06_along_the_band": {"about": "The r²SCAN+rVV10 top is image 2, where the start is 0. HSE06 was run on each inner image whose r²SCAN+rVV10 energy over the start is positive and exceeds 80% of HSE06's at that top, and its highest counts as its top. Its own path wasn't relaxed.", "energy_by_image_meV_per_formula_unit": {"1": 1.2, "2": 3.0, "3": 4.2}}, "r²SCAN+rVV10": {"tetragonal_minimum": "a distorted one, in which only 19% of the Hf and Zr that could have eight bonds keep them", "anions'_mean_travel_against_the_cations_A": 0.228, "effective_charge_of_an_anion_over_that_travel_e": -1.92, "images": {"charge_switched_uC_per_cm2": [0.0, 8.0, 18.2, 25.0, 32.6, 36.7, 38.1], "energy_meV_per_formula_unit": [0.0, 6.3, 8.5, 7.2, 0.7, -5.6, -10.3], "largest_force_left_eV_per_A": 0.04}}, "top": {"r²SCAN+rVV10": {"a_b_c_A": [5.388, 5.203, 5.108], "angles_deg": [89.8, 92.9, 90.0], "volume_per_cation_site_A3": 35.76, "by_element": {"Y": {"coordination": 7.0, "bond_A": 2.32, "bader_charge_e": 2.26}, "Zr": {"coordination": 6.1, "bond_A": 2.137, "bader_charge_e": 2.68}, "O": {"coordination": 3.2, "bond_A": 2.155, "bader_charge_e": -1.36}}, "mean_anion_shifts_from_fluorite_A": {"tetragonal_along_a": 0.316, "polar_along_c": 0.121, "antipolar_along_c": 0.17}, "mean_stress_in_the_plane_GPa": 6.2}, "gap_eV": {"r²SCAN+rVV10": 4.11, "HSE06": 5.2}}}, "with the layers changing roles": {"motion": "The spacer layers turn polar as the polar ones turn into spacers. Halfway is the Pbcn structure, or the tetragonal one where the antipolar shift vanishes.", "barrier_meV_per_formula_unit": {"r²SCAN+rVV10": 17.2, "PBEsol": 19.5, "HSE06": 16.8}, "polarisation_uC_per_cm2": {"r²SCAN+rVV10": 37.8, "r²SCAN": 35.6, "PBEsol": 38.4, "LDA": 40.4}, "steepest_slope_as_a_field_there_and_back_MV_per_cm": {"r²SCAN+rVV10": [4.8, 3.5], "PBEsol": [10.3, 5.0], "LDA": [5.4, 4.0]}, "reversed_state's_energy_meV_per_formula_unit": {"r²SCAN+rVV10": 14.9, "r²SCAN": 14.3, "PBEsol": 17.2, "LDA": 19.3}, "no_field": "In r²SCAN the band takes another way, or is too irregular for one.", "antipolar_shift_near_halfway_A": {"r²SCAN+rVV10": 0.04, "r²SCAN": 0.17, "PBEsol": 0.04, "LDA": 0.03}, "r²SCAN+rVV10": {"anions'_mean_travel_against_the_cations_A": 0.457, "effective_charge_of_an_anion_over_that_travel_e": -1.9, "images": {"charge_switched_uC_per_cm2": [0.0, 5.3, 8.4, 13.4, 18.5, 23.6, 28.5, 32.4, 35.5, 36.6, 38.3, 41.4, 47.6, 53.4, 59.5, 65.8, 71.1, 75.7], "energy_meV_per_formula_unit": [0.0, 2.6, 6.0, 8.8, 9.2, 9.6, 8.4, 6.4, 5.3, 4.2, 2.9, 3.0, 8.9, 13.4, 16.0, 17.1, 16.3, 14.9], "largest_force_left_eV_per_A": 0.08}}, "top": {"r²SCAN+rVV10": {"a_b_c_A": [5.388, 5.203, 5.079], "angles_deg": [90.6, 89.9, 90.0], "volume_per_cation_site_A3": 35.6, "by_element": {"Y": {"coordination": 6.8, "bond_A": 2.312, "bader_charge_e": 2.26}, "Zr": {"coordination": 6.1, "bond_A": 2.137, "bader_charge_e": 2.68}, "O": {"coordination": 3.2, "bond_A": 2.154, "bader_charge_e": -1.36}}, "mean_anion_shifts_from_fluorite_A": {"tetragonal_along_a": 0.323, "polar_along_c": -0.16, "antipolar_along_c": 0.17}, "mean_stress_in_the_plane_GPa": 6.5}, "gap_eV": {"r²SCAN+rVV10": 3.93, "HSE06": 5.01}}}, "across the cation planes": {"motion": "The threefold oxygens go on through a plane of cations, by the Pbcm structure. That moves charge the opposite way to the other two routes.", "no_band_to_a_reversed_state": "In r²SCAN+rVV10 the reversed state relaxed to a structure nearer to the tetragonal phase. It ended 0.28 Å rms from the pure tetragonal phase, with 0 atoms over 0.7 Å from its sites, and 26% of the way to the polar phase."}}, "lowest_free_path_found": {"search": "PET-MAD relaxed 6 paths, towards 1 reversed state. The one that was kept, by its r²SCAN+rVV10 top, began as the route with the layers changing roles, taken as a moving front. It has 2 high summits in PET-MAD, of which r²SCAN+rVV10 refined 1.", "barrier_meV_per_formula_unit": {"r²SCAN+rVV10": 15.4, "r²SCAN": 14.5, "PBEsol": 17.6, "LDA": 19.7, "HSE06": 14.5}, "PET-MAD": {"deepest_well_on_the_way_under_both_polar_states_meV_per_formula_unit": 10}, "r²SCAN+rVV10": {"barrier_eV_per_cell": 0.49, "barrier_over_the_lowest_uniform_one": 0.9, "rows_of_oxygen_at_the_top": {"under a fifth of the way": 0, "on their way": 1, "over four fifths of the way": 15}}, "top": {"r²SCAN+rVV10": {"a_b_c_A": [5.388, 5.203, 5.077], "angles_deg": [90.5, 90.3, 90.0], "volume_per_cation_site_A3": 35.59, "by_element": {"Y": {"coordination": 6.8, "bond_A": 2.306, "bader_charge_e": 2.26}, "Zr": {"coordination": 6.2, "bond_A": 2.14, "bader_charge_e": 2.68}, "O": {"coordination": 3.2, "bond_A": 2.155, "bader_charge_e": -1.36}}, "mean_anion_shifts_from_fluorite_A": {"tetragonal_along_a": 0.341, "polar_along_c": -0.207, "antipolar_along_c": 0.214}, "mean_stress_in_the_plane_GPa": 6.3}, "gap_eV": {"r²SCAN+rVV10": 3.8, "HSE06": 4.87}}}, "r²SCAN+rVV10_structure_at_the_top_with_the_layers_changing_roles": {"cell_A": [[10.777, 0.0, 0.0], [0.0, 10.407, 0.0], [0.015, -0.103, 10.157]], "fractional_positions": {"Y": "0.0001 0.0127 0.0204; 0.2379 0.5037 0.2729; 0.5067 0.4867 0.5344; 0.4861 0.7511 0.7732", "Zr": "0.0163 0.9960 0.5276; 0.9974 0.2567 0.2810; 0.9927 0.2618 0.7795; 0.0176 0.5082 0.0145; 0.0103 0.4939 0.5284; 0.9890 0.7536 0.2698; 0.9873 0.7588 0.7743; 0.2275 0.0048 0.2669; 0.2410 0.9974 0.7742; 0.2671 0.2595 0.0179; 0.2621 0.2530 0.5236; 0.2441 0.5036 0.7698; 0.2562 0.7683 0.0274; 0.2523 0.7477 0.5295; 0.5117 0.9920 0.0307; 0.5253 0.0030 0.5374; 0.4900 0.2514 0.2785; 0.4921 0.2576 0.7789; 0.5173 0.4849 0.0266; 0.5007 0.7323 0.2512; 0.7375 0.9895 0.2862; 0.7417 0.9836 0.7801; 0.7434 0.2300 0.0086; 0.7642 0.2551 0.5294; 0.7277 0.5011 0.2872; 0.7349 0.4969 0.7786; 0.7591 0.7561 0.0272; 0.7638 0.7569 0.5316", "O": "0.1635 0.1307 0.1263; 0.0779 0.1055 0.3684; 0.1803 0.0991 0.6117; 0.0945 0.1184 0.8583; 0.0864 0.3869 0.1577; 0.1375 0.3612 0.4107; 0.1053 0.3673 0.6585; 0.1519 0.3771 0.9078; 0.1580 0.6258 0.1115; 0.0780 0.6190 0.3778; 0.1612 0.5975 0.6127; 0.0751 0.6048 0.8538; 0.1051 0.8738 0.1527; 0.1590 0.8797 0.4042; 0.1092 0.8622 0.6498; 0.1417 0.8702 0.8960; 0.4245 0.1438 0.1175; 0.3371 0.1271 0.3743; 0.4327 0.1480 0.6211; 0.3366 0.1498 0.8658; 0.3664 0.3796 0.1447; 0.3888 0.3698 0.3977; 0.3527 0.3735 0.6556; 0.3988 0.3898 0.8974; 0.4145 0.6390 0.1056; 0.3423 0.6882 0.3633; 0.3916 0.6344 0.6246; 0.3138 0.6544 0.8712; 0.3624 0.8862 0.1692; 0.3635 0.8928 0.6208; 0.3868 0.9004 0.9038; 0.6734 0.0919 0.1250; 0.5794 0.0976 0.3693; 0.6795 0.1021 0.6211; 0.5955 0.1151 0.8837; 0.6250 0.3603 0.1521; 0.6465 0.3551 0.4016; 0.6179 0.3544 0.6588; 0.6431 0.3629 0.9029; 0.6589 0.6114 0.1259; 0.5764 0.5904 0.3591; 0.6712 0.6106 0.6224; 0.5811 0.5913 0.8707; 0.6069 0.8613 0.1477; 0.6342 0.8585 0.4016; 0.6196 0.8709 0.6519; 0.6435 0.8665 0.9055; 0.9033 0.1933 0.1213; 0.8298 0.1396 0.3749; 0.9320 0.1550 0.6171; 0.8433 0.1309 0.8704; 0.8892 0.3942 0.3783; 0.8605 0.3930 0.6467; 0.8899 0.3815 0.9167; 0.9074 0.6289 0.1281; 0.8204 0.6520 0.3691; 0.9198 0.6514 0.6160; 0.8300 0.6412 0.8733; 0.8512 0.8810 0.1546; 0.9001 0.8833 0.4019; 0.8642 0.8921 0.6504; 0.8852 0.8766 0.8991"}}, "notes_on_the_results": {"doubts": ["Of two searches for the stress-free polar phase, before any neutral vacancy was added, the less distorted cell was kept, which lay 15% of the way to another phase or variant. The other, at 28%, was 20 meV per formula unit lower in r²SCAN+rVV10.", "In r²SCAN the band with the layers changing roles settled on another way than in r²SCAN+rVV10, so its top (15.8 meV per formula unit) isn't counted as this route's barrier."]}, "run_times": ["tighter r²SCAN+rVV10 relaxations of the phases in our DFT code, 6 runs (94 atoms): 48 to 101 s each on 8 vCPUs (AMD EPYC 9755, Intel Xeon).", "one route's r²SCAN+rVV10 relaxations and elastic bands in our DFT code, with starts and steps from PET-MAD, 3 runs (94 atoms): 646 to 1,516 s each on 8 vCPUs (AMD EPYC 9755, Intel Xeon 6975P-C).", "a search for paths with PET-MAD, and its r²SCAN+rVV10 saddles in our DFT code, 2 runs (94 atoms): 419 to 747 s each on 16 vCPUs (AMD EPYC 9755).", "r²SCAN+rVV10 single points in our DFT code, with a search for lower electronic states and Bader charges (94 atoms): 1,765 s on 8 vCPUs (AMD EPYC 9755).", "the phases, bands and saddle relaxed again in r²SCAN, in our DFT code, with steps from PET-MAD (94 atoms): 1,217 s on 8 vCPUs (AMD EPYC 9755).", "tighter r²SCAN relaxations of the phases in our DFT code (94 atoms): 378 s on 8 vCPUs (AMD EPYC 9755).", "r²SCAN single points in our DFT code, with a search for lower electronic states (94 atoms): 683 s on 8 vCPUs (AMD EPYC 9755).", "the phases, bands and saddle relaxed again in PBEsol, in our DFT code, with steps from PET-MAD (94 atoms): 1,421 s on 8 vCPUs (AMD EPYC 9755).", "tighter PBEsol relaxations of the phases in our DFT code (94 atoms): 175 s on 8 vCPUs (AMD EPYC 9755).", "PBEsol single points in our DFT code, with a search for lower electronic states (94 atoms): 123 s on 8 vCPUs (AMD EPYC 9755).", "the phases, bands and saddle relaxed again in LDA, in our DFT code, with steps from PET-MAD (94 atoms): 837 s on 8 vCPUs (AMD EPYC 9755).", "tighter LDA relaxations of the phases in our DFT code (94 atoms): 238 s on 8 vCPUs (AMD EPYC 9755).", "LDA single points in our DFT code, with a search for lower electronic states (94 atoms): 139 s on 8 vCPUs (AMD EPYC 9755).", "HSE06 single points in our DFT code, with a search for lower electronic states, 3 runs (94 atoms): 12 to 52 s each on one H100.", "r²SCAN+rVV10 single points in our DFT code, with a search for lower electronic states and Berry phases (94 atoms): 1,539 s on 8 vCPUs (AMD EPYC 9755).", "r²SCAN single points in our DFT code, with a search for lower electronic states and Berry phases (94 atoms): 852 s on 8 vCPUs (AMD EPYC 9755).", "PBEsol single points in our DFT code, with a search for lower electronic states and Berry phases (94 atoms): 240 s on 8 vCPUs (AMD EPYC 9755).", "LDA single points in our DFT code, with a search for lower electronic states and Berry phases (94 atoms): 249 s on 8 vCPUs (AMD EPYC 9755)."]}